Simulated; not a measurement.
{"formula": "Ba2In4Ga3Al", "space_group": "P-4m2", "property": "optical response and colour of a metal", "method": {"name": "r²SCAN", "program": "dft", "known_error": "In our tests on 21 metals, its reflectance near 633 nm missed the measured one by 4 percentage points in the median, but by 19 to 28 in copper, TiN and AuAl₂, and in an earlier test by 38 in VN."}, "notes": ["The spectrum is that of independent particles, without local fields or spin–orbit coupling. The free electrons' damping isn't calculated, but taken as 0.1 eV. The transitions between bands are smeared by 0.1 eV, and their lifetimes, which would smooth peaks and dips, are left out.", "A reflectance is a flat surface's at normal incidence, and the colour is that of its mirror reflection in daylight. They and ε are means over polarisations. The film is free-standing and has that mean ε, and the sunlight is AM1.5G. The sphere is far smaller than the wavelength, and a value for a range is a mean over photon energy.", "The lowest plasmon is taken as the first energy at which ε₁ rises through zero with an ε₂ under 2, or under 5 if that zero is sharp. The strongest peak of energy loss can lie far higher. Over 8 eV ε₁ often grazes zero, so the plasmon can be many eV wide, and another zero could have counted. Its energy hasn't been tested against measurement."], "structure": {"cell": {"a": 4.786, "c": 11.494}, "sites": [["Ba", "2g", 0, 0.5, 0.2517], ["In", "1a", 0, 0, 0], ["In", "1b", 0.5, 0.5, 0], ["In", "2g", 0, 0.5, 0.6296], ["Ga", "1c", 0.5, 0.5, 0.5], ["Ga", "2g", 0, 0.5, 0.8658], ["Al", "1d", 0, 0, 0.5]], "relaxed_in": "r²SCAN", "starting_structure": "a calculated one from the Alexandria database"}, "values": {"unscreened_plasma_energy_of_free_electrons_eV": 3.53, "least_unscreened_plasma_energy_over_polarisations_eV": 2.31, "polarisation_of_plasmon_and_onset": "across c", "lowest_plasmon_eV": 11.21, "interband_onset_eV": null, "reflectance_percent": {"450 nm": 66, "550 nm": 60, "633 nm": 58, "650 nm": 58}, "permittivity_at_633_nm": {"ε1": 1.2, "ε2": 27}, "interband_ε2": {"0.5 eV": 47, "0.75 eV": 30, "1 eV": 22, "1.25 eV": 27, "1.5 eV": 27, "2 eV": 27, "3 eV": 14, "5 eV": 4.4}, "colour_CIELAB": {"L*": 82, "a*": -1, "b*": -4, "C*": 5}, "sunlight_absorbed_by_an_opaque_piece_percent": 38, "daylight_through_a_10_nm_film_percent": 15, "width_of_hyperbolic_range_eV": 0.1, "absorption_of_a_small_sphere_in_water_um2_per_um3": {"400 to 700 nm": 11, "700 to 1350 nm": 4.8}, "mean_interband_ε2_from_800_to_2500_nm": 29}, "ground_state": {"method": "r²SCAN", "program": "dft", "energy_above_hull_meV_per_atom": 34, "magnetic_order": "none"}, "notes_on_the_results": {"notes": ["The free electrons' plasma energy is 3.53 eV (4.0 across c and 2.3 along c). The plasmon is given for light polarised across c, where the crystal conducts best. That polarisation's ε₁ first rises through zero at 1.41 eV, but with an ε₂ of 21 that is too damped to count as a plasmon. The lowest zero that is sharp, or has little loss, is the plasmon at 11.21 eV.", "Up to 8 eV, the mean ε₂ of the transitions between bands has a local peak of 30 at 1.7 eV. For light polarised across c, the ε₂ of the transitions between bands is already over 1 at 0.3 eV, the lowest energy that is looked at, so no onset is given. A clear window, in which it stays under 1 just above the plasmon, is looked for only where the plasmon lies under 5 eV.", "At 633 nm, depending on the polarisation, it reflects 57% across c and 59% along c, a contrast of 2 points.", "The absorption of a small sphere of it in water has no strong, clear peak between 0.5 and 5 eV, but rises to 107 μm² per μm³ by 5 eV. The sphere's plasmon needs ε₁ near −3.5 and a small ε₂.", "From 0.77 eV to 0.87 eV the crystal is hyperbolic: ε₁ is negative for one polarisation and positive for another, and in both larger in size than ε₂. The loss matters least at 0.78 eV, where ε is −40 + 37i across c and 18 + 17i along c. Its lower end is set by the positive ε₁, and just beyond it ε is 17 + 17i along c. Its upper end is set by the negative ε₁, and just beyond it ε is −29 + 29i across c."]}, "run_times": {"this_property": ["r²SCAN single point with independent-particle optics (10 atoms, 256 k-points, 128-point k-mesh for the optics, 141 bands, k·p interpolation between the k-points): 2.0 min on 4 vCPUs (AMD EPYC)."]}}